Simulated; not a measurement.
{"formula": "Cs2HgSe2", "space_group": "Pbam", "property": "dielectric response", "method": {"name": "r²SCAN perturbation theory for the field, and r²SCAN+rVV10 finite displacements for the vibrations, at 0 K", "program": "dft", "known_error": "In our tests against measurements, in r²SCAN, electronic permittivities of main-group and closed-shell compounds were typically 4% too high (65 crystals), and static ones under 20 were 4% off (85, mostly measured at room temperature)."}, "notes": ["The indices and the reflectance, at normal incidence, hold well below the gap and above the vibrations, and the polarisability is by Clausius and Mossotti's relation. A single permittivity is a mean over directions, and the single index and the reflectance follow from the mean electronic permittivity. The principal indices are listed lowest first, and the birefringence is their spread.", "Tensors have x along a and y in the plane of a and b, and a Born tensor is that of the atom at its site's listed position, with a row for each direction of the field.", "The listed frequencies are harmonic, at Γ and transverse, with each degenerate set given once. Stability away from Γ wasn't calculated.", "The values leave out spin–orbit coupling.", "The remaining notes are on the crystal's structure and ground state.", "The gap in r²SCAN+rVV10 is typically 20 to 30% too narrow, by our tests."], "values": {"static_permittivity": 6.63, "electronic_permittivity": 3.91, "ionic_permittivity": 2.72, "refractive_index": 1.98, "principal_refractive_indices": [1.83, 1.913, 2.175], "birefringence": 0.345, "reflectance_below_the_gap": 0.108, "electronic_polarisability_Å3_per_formula_unit": 23.5, "static_permittivity_tensor": [[7.91, 0, 0], [0, 6.33, 0], [0, 0, 5.65]], "electronic_permittivity_tensor": [[4.73, 0, 0], [0, 3.66, 0], [0, 0, 3.35]], "born_charges_e": [{"site": "Cs", "mean": 1.25, "tensor": [[1.17, 0.17, 0], [-0.2, 1.26, 0], [0, 0, 1.32]]}, {"site": "Hg", "mean": 0.8, "tensor": [[2.06, 0.88, 0], [0.89, 0.44, 0], [0, 0, -0.09]]}, {"site": "Se", "mean": -1.65, "tensor": [[-2.19, 0.31, 0], [0.44, -1.48, 0], [0, 0, -1.28]]}], "infrared_active_frequencies_cm-1": [27, 38, 52, 52, 54, 58, 63, 94, 94, 99, 256, 259], "permittivity_that_each_adds": [0.14, 0.03, 0.2, 0.69, 0.18, 0.06, 0.01, 0.57, 0.52, 0.13, 0.03, 0.16], "other_optical_frequencies_cm-1": [31, 36, 39, 44, 48, 50, 51, 70, 72, 75, 87, 91, 93, 206, 209], "highest_polar_longitudinal_frequency_cm-1": 272}, "structure": {"cell": {"a": 8.221, "b": 10.265, "c": 4.734}, "sites": [["Cs", "4g", 0.1057, 0.3314, 0], ["Hg", "2b", 0, 0, 0.5], ["Se", "4h", 0.2282, 0.5933, 0.5]], "relaxed_in": "r²SCAN+rVV10", "starting_structure": "a measured one from the Crystallography Open Database"}, "ground_state": {"method": "r²SCAN+rVV10", "program": "dft", "energy_above_hull_meV_per_atom": 0, "magnetic_order": "none"}, "notes_on_the_results": {"notes": ["Of the 2.72 that the ions add to the mean permittivity, 0.69 comes from the vibration at 52 cm⁻¹ (kinetic energy 64% Cs, 22% Hg and 14% Se), 0.57 from that at 94 cm⁻¹ (73% Se and 21% Cs) and 0.52 from that at 94 cm⁻¹ (76% Se and 20% Cs). The lowest vibration that adds 0.1 or more is at 27 cm⁻¹ (53% Hg, 30% Se and 17% Cs), and adds 0.14. The polar vibrations' mean frequency, weighted by what each adds and taken over inverse squares, is 59 cm⁻¹.", "The lowest optical vibration's kinetic energy is 53% Hg, 30% Se and 17% Cs, and the highest one's 57% Se and 43% Hg.", "The structure's symmetry forbids piezoelectricity."]}, "run_times": {"this_property": ["r²SCAN+rVV10 finite-difference Γ-point phonons with their ground state (10 atoms, 40 k-points): 51 s on 16 vCPUs (AMD EPYC).", "r²SCAN DFPT permittivity and Born charges with their ground state (10 atoms, 40 k-points, further k-points of its own for the field's response): 29 s on 16 vCPUs (Intel Xeon).", "Together these used 21 vCPU-minutes."]}}